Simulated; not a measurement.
{"formula": "YF3", "space_group": "P6_3/m", "property": "quasiparticle band gap", "method": {"name": "G₀W₀ from r²SCAN, without phonons or spin–orbit coupling, but for the values that name the coupling", "program": "dft", "known_error": "In our tests on 11 crystals to which it gave over 7 eV, G₀W₀ from r²SCAN missed the measured band gap by 0.45 eV on average and by up to 0.9, and was too wide in all five oxides and too narrow in three of four fluorides."}, "notes": ["For the gap with spin–orbit coupling, each band edge is moved as the coupling moves it in r²SCAN.", "Excitons absorb light below this gap: in our calculations on halides by 0.1 eV in a network with a narrow gap, as in PbI₂, and by 0.5 to 2.3 eV where the gap is wide or the complexes are separate, as in NaCl, LiF and Cs₂TiBr₆.", "The DFT code gives the quasiparticle levels, and our own scripts extrapolate them in plane waves and k-points and interpolate them onto a denser mesh of k-points."], "caution": "Some of these results are doubtful; see the notes after them.", "structure": {"cell": {"a": 5.872, "c": 3.576}, "sites": [["Y", "2c", "1/3", "2/3", 0.25], ["F", "6h", 0.4053, 0.0855, 0.25]], "relaxed_in": "r²SCAN", "starting_structure": "a calculated one from the Open Quantum Materials Database"}, "values": {"band_gap_eV": 12.56, "gap_type": "indirect", "valence_top_at": "M", "conduction_bottom_at": "Γ", "least_direct_gap_eV": 12.74, "least_direct_gap_at": "Γ", "numerical_error_eV": 0.15, "quasiparticle_weight_at_valence_top": 0.81, "quasiparticle_weight_at_conduction_bottom": 0.89, "gap_between_the_same_states_in_r²SCAN_eV": 9.3, "gap_between_the_same_states_with_bare_exchange_eV": 20.6, "band_gap_with_spin_orbit_eV": 12.56, "gap_type_with_spin_orbit": "indirect, but nearly direct", "least_direct_gap_with_spin_orbit_eV": 12.71}, "ground_state": {"method": "r²SCAN", "program": "dft", "energy_above_hull_meV_per_atom": 18, "band_gap_eV": 8.91, "magnetic_order": "none"}, "notes_on_the_results": {"notes": ["Those differ slightly, which adds to the error of any difference between the runs, and can by itself fail a check.", "G₀W₀ changes the order of the bands at the bottom's k-point: another state there starts 0.39 eV lower in r²SCAN, but G₀W₀ lifts it further.", "On 96 k-points, with the screening and the empty bands cut off at 100 eV, G₀W₀'s gap is an unconverged 11.82 eV. Extrapolating the mesh, from 48 and 96 points, changes that by 0.00 eV. Extrapolating the basis, by runs with harder PAW files and cutoffs of up to 260 eV on a coarser mesh, and by a remainder that is fitted to higher cutoffs in small cells, changes it by +0.75 eV. The numerical error is about ±0.15 eV, mostly from the basis.", "Leaving out phonons usually makes so wide a gap wider than the real one, but G₀W₀ itself can fall short here, and the two errors then partly cancel: against measured gaps with the phonons' narrowing removed, G₀W₀ from r²SCAN was 0.3 eV too narrow in MgO and 0.9 in LiF.", "Spin–orbit coupling changes r²SCAN's gap by under 0.02 eV.", "The remaining notes are on the crystal's structure and ground state.", "The crystal lies 18 meV per atom above another structure of this formula, a measured one (COD 4124705) in space group Pnma."]}, "run_times": {"this_property": ["G₀W₀@r²SCAN quasiparticle energies with their ground state, 3 runs (8 atoms, 274 bands, 100 eV screening cutoff): from 7 s (12 k-points) to 39 s (96 k-points) on 4 vCPUs (AMD EPYC), summing to 67 s.", "G₀W₀@r²SCAN quasiparticle energies with their ground state, 3 runs (8 atoms, 12 k-points): from 46 s (293 bands, 105 eV screening cutoff) to 7.5 min (1,049 bands, 260 eV screening cutoff) on 4 vCPUs (AMD EPYC), summing to 9.9 min.", "r²SCAN single point with band energies (8 atoms, 112 k-points, bands at 19 k-points): 5 s on 4 vCPUs (AMD EPYC).", "r²SCAN+SOC single point with band energies (8 atoms, 112 k-points, with a search for the band edges over many further k-points): 5 s on 16 vCPUs (AMD EPYC).", "Together these used 46 vCPU-minutes."]}}